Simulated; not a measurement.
{"defect": "a dangling bond on In, backed by two As and two O", "passivant": "Cl", "place": "1.0 Å into the InAs from interface 1, the upper cation-terminated (001) face of InAs under Al₂O₃", "stack": "Al₂O₃ on In-terminated InAs(001)", "series": ["one dangling bond's passivants (at H100, a dangling bond on In, backed by two As and two O) in a stack of Al₂O₃ on In-terminated InAs(001), by the passivant", "Cl on the dangling bonds in a stack of Al₂O₃ on In-terminated InAs(001)"], "model": "The clean cell has 256 atoms and is 12.2 × 12.2 Å in the plane. It repeats 16 Å of InAs and 13 Å of amorphous Al₂O₃, with no vacuum. The cell is a periodic stack of 16 Å of InAs(001), at its own r²SCAN lattice in the plane, and 13 Å of amorphous Al₂O₃, of about 3.2 g/cm³. The channel's two faces have 34 In–O and 2 In–H bonds. The film has just enough oxygen to close every shell. The learned potentials NEP89 and PET-MAD melted the film and cooled it over about 140 ps, with restraints that kept the faces' chosen bonds, the layers and a small dipole, and kept it from crystallising. It was chosen from several such quenches for a clean gap and a weak field in the channel, in r²SCAN. r²SCAN made and undid 24 defects in it, to let it settle, and relaxed its atoms and its period. A real interface has many local structures, and this is only one model.", "method": "Plane-wave PAW DFT in our DFT code, with waves that fade out about a cutoff of 510 eV and end at 561, the one k-point (¼, ¼, ¼) and 0.01 eV of Gaussian smearing. The meta-GGA r²SCAN and the screened hybrid HSE06 each relaxed all the atoms, at a fixed lattice. The learned potential PET-MAD, which knows no charge, relaxed 11 starts of the bare defect and 40 with the passivant, and proposed their forms. Rough neutral single points, and then the relaxed states' orbitals, suggested which charges could be stable with the Fermi level between about -1.6 and 2.5 eV on HSE06's scale below. No charge past ±4 was tried, nor past ±2 in a cell that differs from the clean one only by an O atom or an added H. r²SCAN relaxed the likeliest forms, and any that were built by rule, with the charge +1 or 0 when bare and 0 with the passivant. In each charge that the passivated one held, it also relaxed any new form among the lowest two that another learned potential found from those forms and 32 or more distortions. For the passivated defect that search had two rounds, whose starts and forms are counted together, repeats included. The second had more and other distortions, and handed up to twice as many forms to r²SCAN. HSE06 relaxed the lowest of them, and further starts. Each charge's lowest state was then solved again with a free spin and a search for lower electronic states. A charge counts only if it stays at the defect, and its periodic images are removed by this study's own solution of Komsa and Pasquarello's model for layered dielectrics. The single points are only of the charges that HSE06 holds. So small a cell can't show a shallow level. A layer's band edges are calculated apart, in the same functional on a k-mesh, and lined up by the potential at its inner atoms. They are the bulk material's, and lack a thin layer's confinement, though a monolayer's are those of the lone sheet. A crystal's have r²SCAN's shift from spin–orbit coupling, which nothing else has, and a glass's lie in the tails of its bands. No energy has vibrations or temperature.", "known_errors": "Against 10 measured activation energies of H₂'s reaction with dangling bonds and of the H's loss, with zero-point terms, HSE06 was 0.35 eV off on average (16% of their size). That missed our marks, but beat predicting no change between like cases. The others' mean misses were: HISS 0.36 eV (17%), r²SCAN 0.39 eV (18%). At the Si and Ge of a channel, its barriers counted from H₂ in the gas were on average 0.33 eV too low (21%), and its energies to free an H atom 0.48 eV too high (18%). Some of the measured barriers count from H₂ dissolved in the oxide, which could move that first error by 0.1 eV (6%) either way. Those are all in Si, SiGe, SiC or SiO₂, and no other material's, passivant's or step's energy was checked. r²SCAN's anharmonic X–H stretches were on average 2.6% from 12 measured ones, some of them on free surfaces. That failed our check, as it did no better between like cases than predicting no change. Against 10 measured levels of dangling bonds at Si and SiC under SiO₂, HSE06 was 0.58 eV off on average (28% of the gap). That failed our check, as it did no better between like cases than predicting no change. On Si its +1/0 levels were on average 0.31 eV too low (28%), and its 0/−1 levels 0.13 eV too high (12%). On SiC those of a C adatom over a second-layer C, which may not be the measured centre, were 2.01 eV too high (62%). Against 46 measured levels of main-group defects in bulk crystals, placed in the middle of such stacks' channels, HSE06 gave a value for 43, and was 0.13 eV off on average (7% of the gap). That missed our marks, but beat predicting no change between like cases. Against 24 measured levels of transition metals placed likewise, HSE06 was 0.18 eV off on average (13% of the gap). That passed our check. Against 9 measured levels in insulators, which are less surely assigned, HSE06 gave a value for 7, and was 0.54 eV off on average (8% of the insulator's calculated gap), mostly too low. That missed our marks, but beat predicting no change between like cases. Against 36 measured valence offsets at insulators, HSE06 was 0.73 eV off on average (36% of their size), mostly too low. That missed our marks, but beat predicting no change between like cases. HSE06's isotropic hyperfine couplings were a median of 22% from 9 measured ones. That missed our marks, but beat predicting no change between like cases. This stack's HSE06 barrier for holes from InAs into amorphous Al₂O₃, as a mean over its interfaces, is 0.59 eV (22%) under the median of 2 laboratories' measurements. This stack's HSE06 barrier for electrons from the valence edge of InAs into amorphous Al₂O₃, as a mean over its interfaces, is 0.10 eV (3%) under the median of 2 laboratories' measurements. A 4×4 k-mesh moved r²SCAN's formation energies of seven defects by up to 0.03 eV (about 1%) in a stack on Si that is 12 Å wide, and a Si vacancy's by 0.18 eV (about 5%) in one of 11 Å. The search for forms had one round unless the method says two, and it can miss a lower one, above all in a glass. After one round, a harder search put some charge over 0.1 eV lower in r²SCAN in 18 of 70 random defects, by 0.55 eV on average (19% of those formation energies) and up to 1.3. After two, a third round did so in 8 of 50 others, by 0.47 eV on average (23% of those formation energies) and up to 1.0. A state with fewer than two unpaired electrons had our DFT code's light search for lower electronic states, and its standard one lowered none of 180 such states. In 139 defects, VASP's r²SCAN levels on the same structures differed by 0.02 eV on average (0.8% of the first layer's HSE06 gap). In 73 cases drawn at random, a wider search from another seed found a passivated form over 0.1 eV lower in r²SCAN for 21, by up to 3.44 eV (74% of its binding energy). In 69 cases, VASP's r²SCAN binding energy on the same structures differed by 0.03 eV on average (0.5%).", "notes": ["The stack was built round an H atom at this site, so a larger passivant may have less room than one that was there as the insulator grew.", "In each charge the search preferred forms in which the passivant stays as a cap on that atom. One with other bonds can be lower.", "In HSE06 the passivant isn't only a cap, as it also bonds to other atoms: in charge 0, In72 and In87. Such a charge's energies aren't those of one bond.", "Bare: None of the other charges that were tried gave HSE06 a deep level in that range. This cell can't show a shallow level.", "With the passivant: In HSE06's charge 0 the stack has rebonded well beyond the defect, and an atom over 5 Å away has moved by over 1 Å. Its energy and levels include that rearrangement.", "With the passivant: No other charge was run, as no form had an orbital at the defect that could take one in that range. This cell can't show a shallow level."], "conventions": "Edges, levels and orbitals count from each functional's own valence edge of InAs, where that layer comes nearest to the bare defect. A built-in field makes that edge vary with depth, which moves any energy that changes the charge. A binding energy is what it takes to remove the passivant, and a reaction energy is negative where passivation gives energy off. An energy at an edge or at mid-gap has the Fermi level there in InAs, and each defect in its lowest held charge. Atoms keep their numbers in the clean stack, added ones follow those, and z runs across the layers. Each near atom is at its periodic image nearest the defect, so a bond may cross the cell's edge. An IAO charge is an atom's charge in our DFT code's intrinsic atomic orbitals.", "band_edges_eV": {"HSE06": {"InAs": {"valence": 0.0, "conduction": 0.25}, "amorphous Al₂O₃": {"valence": -2.34, "conduction": 3.1}}, "HISS": {"InAs": {"valence": 0.0, "conduction": 0.55}, "amorphous Al₂O₃": {"valence": -2.86, "conduction": 3.65}}, "TASK": {"InAs": {"valence": 0.0, "conduction": 0.57}, "amorphous Al₂O₃": {"valence": -1.87, "conduction": 4.25}}, "r²SCAN": {"InAs": {"valence": 0.0, "conduction": -0.02}, "amorphous Al₂O₃": {"valence": -1.74, "conduction": 2.64}}}, "effect on the gap of InAs": {"bare, it has the charge +1 across the gap, as a fixed charge or an ionised donor; with the passivant, it is neutral across the gap": ["HSE06", "HISS"]}, "lowest_held_charges_as_the_Fermi_level_rises_through_that_gap": {"bare": {"HSE06": ["+1"], "HISS": ["+1"], "TASK": ["+1"]}, "passivated": {"HSE06": ["0"], "HISS": ["0"], "r²SCAN": ["0"]}}, "charge_transition_levels_eV": {"bare": "No deep level was found.", "passivated": "No deep level was found."}, "agreement_of_the_functionals": {"spread_of_the_binding_energy_at_mid-gap": "0.24 eV, or 21% of HSE06's binding energy", "all_give_the_reaction_with_the_elements_one_sign": true, "all_give_one_effect_on_the_gap": true}, "bare_at_mid-gap_in_HSE06": [{"charge": "+1", "net_spin_moment_mu_B": 0, "atoms": [{"atom": "In88", "bonds_angstrom": {"O91": 2.162, "O227": 2.255, "As79": 2.569, "As80": 2.622}, "bond_angles_degrees": [78.3, 89.5, 93.9, 121.9, 135.5, 136.9], "iao_charge": 0.77, "iao_charge_in_the_clean_stack": 0.64}, {"atom": "In84", "bonds_angstrom": {"O92": 2.093, "O96": 2.282, "As75": 2.567, "As76": 2.695}, "bond_angles_degrees": [88.0, 92.6, 100.4, 113.2, 124.1, 138.6], "iao_charge": 0.8, "iao_charge_in_the_clean_stack": 0.85}, {"atom": "O167", "bonds_angstrom": {"Al185": 1.745, "Al192": 1.784, "In87": 2.342}, "bond_angles_degrees": [92.3, 96.2, 171.4], "iao_charge": -0.91, "iao_charge_in_the_clean_stack": -0.9}, {"atom": "O198", "bonds_angstrom": {"Al142": 1.736, "Al217": 1.777, "Al156": 2.016}, "bond_angles_degrees": [92.7, 107.0, 129.3], "iao_charge": -0.9, "iao_charge_in_the_clean_stack": -0.89}, {"atom": "Al232", "bonds_angstrom": {"O150": 1.822, "O141": 1.852, "O125": 1.898, "O218": 1.945, "O129": 2.091}, "iao_charge_in_the_clean_stack": 1.3}], "new_bonds_angstrom": {"In87–O167": 2.34, "Al156–O198": 2.02, "O186–Al255": 2.2}, "broken_bonds_angstrom": {"In84–O167": 3.15, "O198–Al232": 2.85}, "largest_move_of_a_host_atom_angstrom": {"within 5 Å": 0.64, "beyond": 0.71}, "included_correction_for_periodic_images_eV": 0.06}], "passivated_in_HSE06": [{"charge": "0", "net_spin_moment_mu_B": 0, "atoms": [{"atom": "Cl257", "bonds_angstrom": {"In88": 2.561, "In87": 2.75, "In72": 2.828}, "bond_angles_degrees": [101.5, 106.9, 142.2], "iao_charge": -0.27}, {"atom": "In88", "bonds_angstrom": {"O91": 2.138, "O227": 2.452, "Cl257": 2.561, "As79": 2.583, "As80": 2.678}, "iao_charge": 0.72, "iao_charge_in_the_clean_stack": 0.64}, {"atom": "As76", "bonds_angstrom": {"In68": 2.609, "In84": 2.668, "In71": 2.678}, "bond_angles_degrees": [98.3, 102.3, 110.4], "iao_charge": -0.29, "iao_charge_in_the_clean_stack": -0.29}, {"atom": "In87", "bonds_angstrom": {"O99": 2.12, "O228": 2.18, "O90": 2.209, "As77": 2.696, "Cl257": 2.75}, "iao_charge": 0.95, "iao_charge_in_the_clean_stack": 0.85}, {"atom": "In84", "bonds_angstrom": {"O92": 2.107, "O96": 2.341, "As75": 2.551, "As76": 2.668}, "bond_angles_degrees": [87.0, 88.4, 98.0, 123.6, 127.0, 130.1], "iao_charge": 0.72, "iao_charge_in_the_clean_stack": 0.85}, {"atom": "O167", "bonds_angstrom": {"Al185": 1.79, "Al192": 1.814, "Al204": 2.03}, "bond_angles_degrees": [109.4, 119.0, 131.0], "iao_charge": -0.88, "iao_charge_in_the_clean_stack": -0.9}, {"atom": "O98", "bonds_angstrom": {"Al134": 1.77, "Al136": 1.819, "In86": 2.102}, "bond_angles_degrees": [102.0, 120.3, 134.0], "iao_charge": -0.87, "iao_charge_in_the_clean_stack": -0.87}, {"atom": "Al214", "bonds_angstrom": {"O97": 1.743, "O256": 1.751, "O244": 1.769, "O252": 1.781}, "bond_angles_degrees": [95.0, 104.5, 110.9, 111.1, 115.8, 118.2], "iao_charge": 1.32, "iao_charge_in_the_clean_stack": 1.32}], "new_bonds_angstrom": {"In72–Cl257": 2.83, "In81–O215": 2.34, "In87–O228": 2.18, "In87–Cl257": 2.75, "In88–Cl257": 2.56, "Al116–O129": 1.96, "Al134–O172": 2.01, "Al136–O189": 2.04, "O137–Al200": 2.1, "O148–Al191": 2.08, "O167–Al204": 2.03, "O180–Al240": 2.11}, "broken_bonds_angstrom": {"As76–In87": 3.14, "In84–O167": 3.56, "O98–Al214": 2.7, "O129–Al232": 2.94, "Al179–O189": 2.73, "Al192–O212": 2.77}, "largest_move_of_a_host_atom_angstrom": {"within 5 Å": 0.78, "beyond": 1.11}, "included_correction_for_periodic_images_eV": -0.01, "near_atoms_angstrom": {"Cl257": [-0.79, -0.99], "In88": [0.79, 0.99], "As80": [2.35, -0.85, -0.97], "As79": [-1.11, 2.32, -0.98], "O126": [0.82, -0.66, 2.6], "O227": [-0.21, 1.54, 2.35], "Al200": [-0.88, -0.02, 2.98], "O99": [-2.2, -0.92, 2.16], "O91": [2.46, 1.56, 1.39], "In72": [0.55, -2.44, -2.2], "In71": [-2.63, 0.47, -2.2], "Al151": [2.0, 0.72, 2.87], "Al247": [0.92, -2.42, 2.57], "In87": [-2.33, -2.81, 1.21], "As63": [-0.96, -3.8], "O228": [-0.64, -3.31, 2.48], "As77": [-1.04, -4.12, -0.76], "Al185": [-3.54, 0.14, 2.5], "As76": [-4.18, -1.05], "O92": [-3.91, 1.52, 1.45], "In81": [3.41, 3.45, 1.08], "O97": [-1.25, 5.16, 1.34], "O252": [-2.47, 3.77, 3.16], "As75": [4.95, 2.35, -0.89], "O256": [0.21, 4.33, 3.68], "In84": [-5.66, 0.9, 0.45], "O167": [-4.68, -0.97, 3.32], "O90": [-4.37, -3.5, 1.71], "In86": [0.32, -5.83, 0.66], "Al134": [-0.14, -4.56, 3.74], "O96": [5.44, 0.98, 2.5], "Al214": [5.07, 3.08], "O98": [0.87, -5.54, 2.66], "In68": [-5.57, -2.41, -2.35], "Al192": [-5.43, -2.53, 2.76], "O244": [-1.6, -5.63, 3.93], "Al136": [1.87, 5.72, 3.85], "Al204": [-5.09, -0.69, 5.28]}}], "higher_forms_with_the_passivant": {"charge 0": {"HSE06": [{"eV_higher": 0.08, "net_spin_moment_mu_B": 0, "new_bonds_angstrom": {"In72–Cl257": 2.83, "In81–O215": 2.37, "In85–O227": 2.39, "In87–O228": 2.18, "In87–Cl257": 2.72, "In88–Cl257": 2.54, "Al116–O129": 1.96, "Al134–O172": 2.01, "Al136–O189": 2.05, "O137–Al200": 2.06, "O148–Al191": 2.12, "O167–Al204": 2.04, "O180–Al240": 2.08}, "broken_bonds_angstrom": {"As76–In87": 3.04, "In84–O167": 3.61, "In88–O227": 3.07, "O98–Al214": 2.73, "O129–Al232": 2.92, "Al179–O189": 2.73, "Al192–O212": 2.81}}], "r²SCAN": [{"eV_higher": 0.04, "net_spin_moment_mu_B": 0, "new_bonds_angstrom": {"In72–Cl257": 2.83, "In81–O215": 2.35, "In85–O227": 2.38, "In87–O228": 2.18, "In87–Cl257": 2.71, "In88–Cl257": 2.55, "Al116–O129": 1.97, "Al134–O172": 2.0, "Al136–O189": 2.05, "O137–Al200": 2.06, "O167–Al204": 2.04, "O180–Al240": 2.08}, "broken_bonds_angstrom": {"As76–In87": 3.03, "In84–O167": 3.61, "In88–O227": 3.08, "O98–Al214": 2.75, "O129–Al232": 2.9, "Al179–O189": 2.74, "Al192–O212": 2.82}}, {"eV_higher": 0.5, "net_spin_moment_mu_B": 0, "new_bonds_angstrom": {"In87–Cl257": 2.69, "In88–Cl257": 2.55}}]}}, "run_times": ["r²SCAN relaxation in our DFT code, 4 runs (255 to 256 atoms): 126 to 696 s each on 16 vCPUs (AMD EPYC, Intel Xeon).", "search of the defect's forms with the learned potential PET-MAD, 3 runs (255 to 256 atoms): 180 to 272 s each on 16 vCPUs (AMD EPYC).", "r²SCAN single point with a search for lower states in our DFT code (256 atoms): 169 s on 32 vCPUs (Intel Xeon).", "r²SCAN rough single points on the proposed forms in our DFT code, 3 runs (255 to 256 atoms): 51 to 803 s each on 16 vCPUs (AMD EPYC 9755, Intel Xeon).", "HSE06 relaxation in our DFT code, 3 runs (256 atoms): 24 to 28 s each on one H100.", "HSE06 single point with a search for lower states in our DFT code (256 atoms): 52 s on one H200.", "HSE06 relaxation in our DFT code, 3 runs (255 atoms): 342 to 1,301 s each on 32 vCPUs (AMD EPYC, Intel Xeon).", "HSE06 single point with a search for lower states in our DFT code (255 atoms): 1,374 s on 32 vCPUs (AMD EPYC).", "HISS single point with a search for lower states in our DFT code (255 atoms): 1,098 s on 32 vCPUs (AMD EPYC).", "HISS single point with a search for lower states in our DFT code (256 atoms): 79 s on one H200.", "TASK single point with a search for lower states in our DFT code, 2 runs (255 to 256 atoms): 122 to 172 s each on 32 vCPUs (AMD EPYC).", "r²SCAN relaxation in our DFT code, 4 runs (256 atoms): 14 to 22 s each on one H100.", "relaxations with a learned potential, and not DFT, 2 runs (256 atoms): 10 to 14 s each on one shared H100.", "r²SCAN single point with a search for lower states in our DFT code (256 atoms): 15 s on one H100.", "HSE06 single point with a search for lower states in our DFT code (256 atoms): 49 s on one H100.", "HISS single point with a search for lower states in our DFT code (256 atoms): 66 s on one H100."]}